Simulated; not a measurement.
{"formula": "K2B12H12", "space_group": "Fm-3", "property": "dielectric response", "method": {"name": "r²SCAN perturbation theory, at 0 K", "program": "dft", "known_error": "In our tests against measurements, in r²SCAN, electronic permittivities of main-group and closed-shell compounds were typically 4% too high (65 crystals), and static ones under 20 were 4% off (85, mostly measured at room temperature)."}, "notes": ["Harmonic stretches of bonds to H lie several per cent above the real ones.", "The indices and the reflectance, at normal incidence, hold well below the gap and above the vibrations, and the polarisability is by Clausius and Mossotti's relation.", "Tensors have x along a and y in the plane of a and b, and a Born tensor is that of the atom at its site's listed position, with a row for each direction of the field.", "The listed frequencies are harmonic, at Γ and transverse, with each degenerate set given once. Stability away from Γ wasn't calculated.", "The remaining notes are on the crystal's structure and ground state.", "The gap in r²SCAN is typically 20 to 30% too narrow, by our tests."], "values": {"static_permittivity": 4.36, "electronic_permittivity": 2.56, "ionic_permittivity": 1.8, "refractive_index": 1.6, "principal_refractive_indices": [1.601, 1.601, 1.601], "birefringence": 0.0, "reflectance_below_the_gap": 0.053, "electronic_polarisability_Å3_per_formula_unit": 24.0, "static_permittivity_tensor": [[4.36, 0, 0], [0, 4.36, 0], [0, 0, 4.36]], "electronic_permittivity_tensor": [[2.56, 0, 0], [0, 2.56, 0], [0, 0, 2.56]], "born_charges_e": [{"site": "K", "mean": 1.24}, {"site": "B", "mean": 0.06, "tensor": [[-0.12, 0, 0], [0, 0.04, 0.24], [0, 0.14, 0.24]]}, {"site": "H", "mean": -0.26, "tensor": [[-0.14, 0, 0], [0, -0.23, -0.24], [0, -0.19, -0.42]]}], "infrared_active_frequencies_cm-1": [107, 548, 727, 766, 776, 889, 953, 1095, 2553, 2565], "permittivity_that_each_adds": [1.75, 0.0, 0.01, 0.0, 0.0, 0.0, 0.0, 0.01, 0.0, 0.03], "other_optical_frequencies_cm-1": [93, 120, 556, 597, 599, 691, 699, 772, 783, 793, 793, 918, 953, 960, 967, 986, 1002, 1006, 2575, 2575, 2603], "highest_polar_longitudinal_frequency_cm-1": 2581}, "structure": {"cell": {"a": 10.551}, "sites": [["K", "8c", 0.25, 0.25, 0.25], ["B", "48h", 0, 0.0837, 0.1363], ["H", "48h", 0, 0.1414, 0.2339]], "relaxed_in": "r²SCAN", "starting_structure": "a measured one from the Crystallography Open Database"}, "ground_state": {"method": "r²SCAN", "program": "dft", "energy_above_hull_meV_per_atom": 0, "magnetic_order": "none"}, "notes_on_the_results": {"notes": ["Of the 1.80 that the ions add to the mean permittivity, 1.75 comes from the vibration at 107 cm⁻¹ (kinetic energy 64% K and 33% B). The polar vibrations' mean frequency, weighted by what each adds and taken over inverse squares, is 108 cm⁻¹.", "The lowest optical vibration's kinetic energy is 100% K, and the highest one's 91% H.", "The structure's symmetry forbids piezoelectricity."]}, "run_times": {"this_property": ["r²SCAN DFPT Γ-point phonons, permittivity and Born charges with their ground state (26 atoms, 3×3×3 k-mesh, further k-points of its own for the field's response): 16 s on 16 vCPUs (AMD EPYC)."]}}